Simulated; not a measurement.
{"formula": "Tl3CeTe3", "space_group": "P2_1/m", "property": "magnetic ground state among collinear orders", "method": {"name": "r²SCAN+rVV10", "program": "dft", "known_error": "On compounds of Ce, Yb and the actinides in our tests, it told rightly whether a magnet has a net moment or is an antiferromagnet in 29 of 41, and gave moments to 30 of 43 that have no magnetic order. Its competing phases and elements may have used any of our builds. Put on one zero, their energies agreed within 0.13 meV per atom in nine of ten, but about one magnetic run in fifty ended in another state."}, "notes": ["The moments are spins alone, and a site's is that within a sphere whose radius is about 0.4 of its atom's shortest bond.", "The values with spin–orbit coupling rest on a further run, with no atom moved and the spins started along c. All the others leave it out. A small change in Ce's spin doesn't show that the coupling matters little.", "r²SCAN leaves the 4f electron of trivalent Ce at the Fermi level, which can make an insulator a metal. A partly filled 4f shell has several states in r²SCAN, and a calculation can end in one that is up to 0.1 eV per atom above the lowest.", "Beside the open 4f shell of trivalent Ce, Eu or Yb, the gap in r²SCAN+rVV10 usually opens at the 4f levels, and was 4 to 8 times too narrow in our tests on five oxides.", "With spin–orbit coupling a gap in r²SCAN+rVV10 is usually too narrow, so it needn't be nearer the real one than the gap without.", "The moment on Ce is the spin alone, without the orbital moment, which opposes the spin and is usually larger."], "caution": "Some of these results are doubtful; see the notes after them.", "values": {"magnetic_order": "antiferromagnetic", "kind_of_order_is_decided_in_this_method": false, "net_moment_μB_per_formula_unit": 0.0, "site_moments_μB": {"Ce": [1.05, -1.05]}, "with_spin_orbit": {"sizes_of_spin_moments_μB": {"Ce": 1.04}}, "without_it_on_the_same_k_points": {"sizes_of_spin_moments_μB": {"Ce": 1.05}}, "list_of_orders": [{"order": "the ground state's order (spins opposed in half of the Ce–Ce pairs at 4.57 Å, all at 4.61 Å, half at 7.79 Å and half at 10.50 Å)", "energy_meV_per_magnetic_atom": -50}, {"order": "spins opposed in none of the Ce–Ce pairs at 4.57 Å, none at 4.61 Å, all at 7.79 Å and none at 10.50 Å", "energy_meV_per_magnetic_atom": -49}, {"order": "parallel spins with another filling of the orbitals", "energy_meV_per_magnetic_atom": -25}, {"order": "spins opposed in all of the Ce–Ce pairs at 4.57 Å, none at 4.61 Å, all at 7.79 Å and none at 10.50 Å", "energy_meV_per_magnetic_atom": -0.6}, {"order": "parallel spins", "energy_meV_per_magnetic_atom": 0}]}, "structure": {"cell": {"a": 9.305, "b": 4.605, "c": 12.646, "beta": 101.59}, "sites": [["Tl", "2e", -0.0482, 0.25, 0.1029], ["Tl", "2e", 0.6638, 0.25, 0.6617], ["Tl", "2e", 0.4759, 0.25, 0.1461], ["Ce", "2e", 0.1688, 0.25, 0.6236], ["Te", "2e", 0.0671, 0.25, 0.361], ["Te", "2e", 0.2837, 0.25, 0.8774], ["Te", "2e", 0.6131, 0.25, 0.4077]], "relaxed_in": "r²SCAN+rVV10", "starting_structure": "a calculated one from the Alexandria database"}, "ground_state": {"method": "r²SCAN+rVV10", "program": "dft", "energy_above_hull_meV_per_atom": 48}, "notes_on_the_results": {"notes": ["By their coarse meshes of k-points, the list's energies can be several meV off.", "The crystal's relaxation moved far from the starting structure.", "The magnetic order is undecided, since the states that were compared may fill their orbitals differently. The values are for the one that ends lowest. Spins are opposed in half of the Ce–Ce pairs at 4.58 Å and in all at 4.61 Å. The spins form alternating (012) layers, 3.7 Å apart.", "This is the lowest state found from 15 collinear starts. The list's distances and energies, per Ce, are from rougher runs with fewer k-points, on the structure relaxed from parallel spins. With the two compared states relaxed and with the full k-points, this state lies 51 meV per Ce below the state that is the list's zero. The list leaves out further states, from 0.0 up.", "In our runs on such 4f spins, the parallel order and the best opposed one mostly lie within a few meV, so a difference this large probably comes from another filling of the 4f orbitals. So the order is in doubt.", "The ground state's band edges weren't searched for again with spin–orbit coupling, so its gap with that may be too wide."]}}